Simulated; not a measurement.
{"formula": "VMoPd", "space_group": "P4/nmm", "property": "magnetic ground state among collinear orders", "method": {"name": "r²SCAN", "program": "dft", "known_error": "On metals of V to Ni other than oxides and halides in our tests, it told rightly whether a magnet has a net moment or is an antiferromagnet in 82 of 96, made strong magnets' net moments 14% too large on average, and gave moments to 13 of 22 that have no magnetic order. Its competing phases and elements may have used any of our builds. Put on one zero, their energies agreed within 0.13 meV per atom in nine of ten, but about one magnetic run in fifty ended in another state."}, "notes": ["The moments are spins alone, and a site's is that within a sphere whose radius is about 0.4 of its atom's shortest bond.", "The polarisation is averaged over about 0.1 eV.", "Moments that are too large can reverse the polarisation's sign, as they do in iron.", "In our tests r²SCAN made most magnetic metals' net moments too large, a few by over half. A weak moment can be several times too large, and even a large one may not be real."], "caution": "Some of these results are doubtful; see the notes after them.", "structure": {"origin_choice": 2, "cell": {"a": 3.113, "c": 9.048}, "sites": [["V", "2c", 0.25, 0.25, 0.2445], ["Mo", "2c", 0.25, 0.25, 0.5856], ["Pd", "2c", 0.25, 0.25, 0.9046]], "relaxed_in": "r²SCAN", "starting_structure": "a calculated one from the Alexandria database"}, "values": {"magnetic_order": "ferromagnetic", "kind_of_order_is_decided_in_this_method": false, "net_moment_μB_per_formula_unit": 0.25, "magnetisation_T": 0.067, "site_moments_μB": {"V": 0.28, "Mo": -0.04}, "spin_polarisation_at_fermi_level_percent": 37, "list_of_orders": [{"order": "parallel spins", "energy_meV_per_magnetic_atom": 0}, {"order": "no moments", "energy_meV_per_magnetic_atom": 0.4}, {"order": "spins opposed in all of the V–V pairs at 4.94 Å", "energy_meV_per_magnetic_atom": 2.6}]}, "ground_state": {"method": "r²SCAN", "program": "dft", "energy_above_hull_meV_per_atom": 69}, "notes_on_the_results": {"notes": ["By their coarse meshes of k-points, the list's energies can be several meV off.", "The magnetic order is undecided, since the lowest states are too close to rank with confidence. The values are for one of them. DFT often gives a metal weak moments that the real one lacks, so this one's may not be real.", "This is the lowest state found from seven collinear starts. The list's distances and energies, per V, are from rougher runs with fewer k-points, on the structure relaxed from parallel spins. With the two compared states relaxed and with the full k-points, the best other state lies 0.3 meV per V higher."]}}